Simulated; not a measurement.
{"material": "AlN with Zn on 16.7% of the cation sites and Ti on 16.7% of the cation sites, as a (0001) film at -1% biaxial strain", "wanted": "its permittivity, stiffness and piezoelectric constants", "series": ["AlN with 8 X on cation sites and 8 Ti on cation sites, in a cell of 48 formula units, as a film at -1% strain: the element X changes", "AlN with n Zn on cation sites and n Ti on cation sites, in a cell of 48 formula units, as a film at -1% strain: the number n changes", "AlN with 8 Zn on cation sites and 8 Ti on cation sites, in a cell of 48 formula units, as a film: the strain changes", "AlN with 8 Zn on cation sites and 8 X on cation sites, in a cell of 48 formula units, as a film at -1% strain: the element X changes"], "method": "Plane-wave PAW DFT in our DFT code, at 0 K, in a neutral periodic cell of 48 formula units, Al32Zn8Ti8N48, with a smooth cutoff centred at 570 eV (510 in HSE06). Structures were searched with the learned potential PET-MAD, and relaxed on the forces of r²SCAN+rVV10. The cations are in one fixed quasi-random arrangement. The film is a bulk cell with no surfaces, whose plane is held at this strain from the same composition's stress-free wurtzite phase (positive is tensile). Its height is free. Values in r²SCAN, PBEsol and LDA are each relaxed again in that functional, on its own lattice. Gaps are between the last filled and the first empty level on four k-points that include Γ, after a search for lower electronic states, and HSE06's are on the r²SCAN+rVV10 structures. Optical permittivities and Born charges are by perturbation theory, on k-points that our DFT code refines. The ions' harmonic response, the stiffness and the Berry phases are by finite differences on the k-point (¼, ¼, ¼).", "definitions": "Permittivities are relative and at fixed strain, stiffnesses are at fixed field, and piezoelectric constants are the proper ones. All are those of one domain, with no part from moving walls, hopping defects or a change of phase. Axis 3 is c, from a cation to the anion that it bonds along c, and the tensors are averaged about it. d33f = e33/C33 and e31f = e31 − e33·C13/C33 are a clamped film's, kt² = e33²/(e33² + ε₀·ε33·C33), and the sound speed is the longitudinal one at open circuit. Stiffnesses are the slopes of the stress in the strained state, and C13 is that of σ3. The effective polar frequency is that at which one vibration with all the Born charges' strength would give the ions' part of the permittivity. The shifts are means along axis 3, for a field or a strain along it, and linearity is tested only there. Coordinations are Hoppe's effective ones.", "known_errors": ["Mean errors of r²SCAN+rVV10 against measurements at room temperature, with marks that were set beforehand: undoped wurtzites' stiffness, 5% on 15 values (mark 10%); undoped wurtzites' piezoelectric constants, 17% on 6 values (mark 20%); undoped wurtzites' static permittivity, 8% on 5 values (mark 15%); AlScN's stiffness, 5% on 14 values (mark 10%) and 8% on 6 changes with doping (mark 50%); AlScN's piezoelectric constants e, 10% on 11 values (mark 20%) and 22% on 2 changes with doping (mark 50%); AlScN's piezoelectric constants d, 13% on 7 values (mark 30%); d33 in wurtzite alloys other than AlScN, 57% on 4 values (mark 30%), which misses; their gain in d33, 37% on 6 changes with doping (mark 50%); AlN alloys' coupling, 36% on 7 values (mark 30%) and 65% on 2 changes with doping (mark 50%), which misses; AlN alloys' sound speed, 6% on 5 values (mark 7%) and 20% on 3 changes with doping (mark 50%); AlN alloys' static permittivity, 19% on 8 values (mark 20%); wurtzites' optical permittivity, 12% on 11 values (mark 10%) and 37% on 5 changes with doping (mark 50%), which misses.", "For AlN and its alloys alone, the sizes were off by these amounts: static permittivity −35 to +15% (9 values); constants e −13 to +24% (14 values); constants d −22 to +28% (9 values); coupling −4 to +94% (7 values); stiffness −16 to +14% (19 values); optical permittivity −6 to −3% (3 values).", "Most alloys' measured values are films' or resonators', and laboratories differ by up to about half, so that error may not all be the method's. Strained films, GaN's piezoelectric constants and hosts other than AlN, GaN and ZnO weren't checked against measurements.", "Against denser k-meshes, in three alloys, the semilocal permittivities, stiffnesses and e33 moved by 0.2% at most, and the shears' e by under 2%.", "In 8 polar cells VASP, along our DFT code's patterns of shifts, differed on average by 12.6% in the ions' part of ε33, 1.2% in e33 and 0.3% in C33.", "In 12 nitride alloys, the standard deviation between two or three quasi-random arrangements was 0 to 8% in e33, 1 to 12% in d33f and 0 to 5% in ε33."], "phases": {"wurtzite": {"static_permittivity_33": {"r²SCAN+rVV10": 11.84, "r²SCAN": 11.9, "PBEsol": 12.76, "LDA": 12.46}, "static_permittivity_11": {"r²SCAN+rVV10": 9.74, "r²SCAN": 9.78, "PBEsol": 10.43, "LDA": 10.21}, "optical_permittivity_33": {"r²SCAN+rVV10": 5.58, "r²SCAN": 5.55, "PBEsol": 6.16, "LDA": 6.1}, "optical_permittivity_11": {"r²SCAN+rVV10": 5.28, "r²SCAN": 5.26, "PBEsol": 5.79, "LDA": 5.73}, "e33_C_per_m2": {"r²SCAN+rVV10": 1.34, "r²SCAN": 1.27, "PBEsol": 1.42, "LDA": 1.52}, "e31_C_per_m2": {"r²SCAN+rVV10": -0.6, "r²SCAN": -0.58, "PBEsol": -0.64, "LDA": -0.67}, "e15_C_per_m2": {"r²SCAN+rVV10": -0.3, "r²SCAN": -0.28, "PBEsol": -0.32, "LDA": -0.34}, "d33f_pm_per_V": {"r²SCAN+rVV10": 4.13, "r²SCAN": 3.91, "PBEsol": 4.69, "LDA": 4.79}, "e31f_C_per_m2": {"r²SCAN+rVV10": -1.12, "r²SCAN": -1.06, "PBEsol": -1.22, "LDA": -1.31}, "thickness_coupling_kt2_percent": {"r²SCAN+rVV10": 5.0, "r²SCAN": 4.5, "PBEsol": 5.6, "LDA": 6.2}, "C33_GPa": {"r²SCAN+rVV10": 326, "r²SCAN": 325, "PBEsol": 303, "LDA": 316}, "C11_GPa": {"r²SCAN+rVV10": 354, "r²SCAN": 352, "PBEsol": 330, "LDA": 347}, "C12_GPa": {"r²SCAN+rVV10": 155, "r²SCAN": 151, "PBEsol": 150, "LDA": 159}, "C13_GPa": {"r²SCAN+rVV10": 125, "r²SCAN": 122, "PBEsol": 124, "LDA": 133}, "C44_GPa": {"r²SCAN+rVV10": 92, "r²SCAN": 93, "PBEsol": 84, "LDA": 87}, "sound_speed_along_c_km_per_s": {"r²SCAN+rVV10": 9.35, "r²SCAN": 9.34, "PBEsol": 9.05, "LDA": 9.17}, "gap_eV": {"r²SCAN+rVV10": 1.51, "r²SCAN": 1.52, "PBEsol": 1.29, "LDA": 1.26, "HSE06": 2.42}, "lattice_constants_A": {"r²SCAN+rVV10": [3.132, 5.069], "r²SCAN": [3.136, 5.078], "PBEsol": [3.136, 5.072], "LDA": [3.111, 5.029]}, "what_explains_them_in_r²SCAN+rVV10": {"c_over_a": 1.618, "mean_u": 0.3797, "least_and_most_buckling_of_a_column_A": [0.49, 0.69], "volume_per_cation_site_A3": 21.53, "density_g_per_cm3": 3.923, "by_element": {"Al": {"coordination": 3.9, "bond_A": 1.882, "bader_charge_e": 2.5, "born_charge_11_33_e": [2.67, 2.79], "shift_against_N_pm_per_MV_per_cm": 0.24, "shift_against_N_pm_per_percent_of_strain": 0.86}, "Zn": {"coordination": 3.9, "bond_A": 2.013, "bader_charge_e": 1.11, "born_charge_11_33_e": [1.81, 1.99], "shift_against_N_pm_per_MV_per_cm": 0.29, "shift_against_N_pm_per_percent_of_strain": 0.95}, "Ti": {"coordination": 3.9, "bond_A": 1.913, "bader_charge_e": 2.03, "born_charge_11_33_e": [3.53, 3.8], "shift_against_N_pm_per_MV_per_cm": 0.29, "shift_against_N_pm_per_percent_of_strain": 1.58}, "N": {"coordination": 3.9, "bond_A": 1.903, "bader_charge_e": -2.19, "born_charge_11_33_e": [-2.67, -2.83]}}, "mean_stress_in_the_plane_GPa": -4.0, "effective_polar_frequency_11_33_per_cm": [625, 556], "ions'_part_of_the_permittivity_33": {"linear": 6.26, "between fields of ±1 MV/cm": 6.26}, "with_the_ions_clamped": {"e33_C_per_m2": -0.77, "C33_GPa": 441}, "ions'_part_of_e33_C_per_m2": {"linear": 2.11, "between strains of ±0.5%": 2.11}}}}, "changes": {"from": "AlN with Zn on 16.7% of the cation sites and Ti on 16.7% of the cation sites, as a (0001) film at 0% biaxial strain", "the wurtzite phase's static permittivity along c": {"r²SCAN+rVV10": -0.46, "r²SCAN": -0.45, "PBEsol": -0.52, "LDA": -0.52, "methods_agree_on_the_sign": "yes"}, "the wurtzite phase's e33, in C/m²": {"r²SCAN+rVV10": -0.27, "r²SCAN": -0.26, "PBEsol": -0.28, "LDA": -0.3, "methods_agree_on_the_sign": "yes"}, "the wurtzite phase's d33 with its plane clamped, in pm/V": {"r²SCAN+rVV10": -1.29, "r²SCAN": -1.23, "PBEsol": -1.52, "LDA": -1.57, "methods_agree_on_the_sign": "yes"}, "the wurtzite phase's thickness coupling kt², in %": {"r²SCAN+rVV10": -2.4, "r²SCAN": -2.2, "PBEsol": -2.7, "LDA": -2.9, "methods_agree_on_the_sign": "yes"}, "the wurtzite phase's C33, in GPa": {"r²SCAN+rVV10": 29, "r²SCAN": 27, "PBEsol": 29, "LDA": 30, "methods_agree_on_the_sign": "yes"}}, "r²SCAN+rVV10_structure_of_the_wurtzite_phase": {"cell_A": [[9.396, 0.0, 0.0], [0.0, 10.85, 0.0], [0.0, 0.0, 10.138]], "fractional_positions": {"Al": "0.9958 0.0025 0.9993; 0.1655 0.2458 0.0019; 0.0032 0.1637 0.2510; 0.9963 0.0032 0.5033; 0.1665 0.2465 0.5045; 0.9999 0.1671 0.7498; 0.1648 0.4124 0.7464; 0.9969 0.6698 0.2563; 0.1647 0.9243 0.2509; 0.9986 0.4986 0.5087; 0.9933 0.6675 0.7446; 0.1648 0.9232 0.7484; 0.3303 0.1647 0.2518; 0.5005 0.4102 0.2508; 0.5008 0.2455 0.5020; 0.3335 0.4981 0.0002; 0.5041 0.7518 0.9916; 0.5016 0.9247 0.2546; 0.5069 0.7560 0.5034; 0.5008 0.9165 0.7492; 0.8337 0.2447 0.9954; 0.6659 0.1625 0.2532; 0.6669 0.0001 0.5006; 0.8336 0.2453 0.5031; 0.6660 0.1645 0.7451; 0.8306 0.4141 0.7464; 0.6639 0.4993 0.9942; 0.8326 0.9230 0.2549; 0.6683 0.4988 0.5048; 0.8321 0.7548 0.5031; 0.6675 0.6671 0.7500; 0.8329 0.9196 0.7503", "Zn": "0.1678 0.4097 0.2550; 0.3406 0.9973 0.0018; 0.3388 0.0042 0.5039; 0.3346 0.1630 0.7471; 0.5034 0.4126 0.7482; 0.3365 0.6718 0.7493; 0.6670 0.9966 0.0003; 0.8252 0.7575 0.9982", "Ti": "0.9997 0.4989 0.9940; 0.1628 0.7552 0.9955; 0.1662 0.7550 0.5018; 0.4996 0.2468 0.9962; 0.3349 0.6681 0.2395; 0.3338 0.4965 0.5020; 0.8363 0.4127 0.2495; 0.6697 0.6685 0.2480", "N": "0.9980 0.0004 0.1890; 0.1642 0.2412 0.1865; 0.9990 0.1671 0.4381; 0.1618 0.4177 0.4518; 0.9987 0.0035 0.6881; 0.1550 0.2532 0.6876; 0.0002 0.1684 0.9392; 0.1689 0.4149 0.9393; 0.9931 0.5086 0.1863; 0.1592 0.7531 0.1932; 0.9966 0.6633 0.4431; 0.1514 0.9132 0.4359; 0.9975 0.5001 0.6951; 0.1525 0.7561 0.6871; 0.0037 0.6611 0.9323; 0.1562 0.9156 0.9366; 0.3327 0.9981 0.2040; 0.5018 0.2474 0.1932; 0.3321 0.1797 0.4354; 0.5075 0.4155 0.4372; 0.3325 0.9869 0.6959; 0.5101 0.2447 0.6817; 0.3314 0.1740 0.9486; 0.4977 0.4190 0.9521; 0.3433 0.5017 0.1903; 0.5035 0.7550 0.1868; 0.3403 0.6700 0.4334; 0.5123 0.9116 0.4363; 0.3231 0.4978 0.6833; 0.5114 0.7515 0.6844; 0.3320 0.6659 0.9586; 0.5023 0.9064 0.9315; 0.6683 0.0010 0.2010; 0.8340 0.2471 0.1874; 0.6696 0.1672 0.4387; 0.8355 0.4152 0.4400; 0.6687 0.9998 0.6867; 0.8342 0.2500 0.6891; 0.6700 0.1746 0.9321; 0.8304 0.4139 0.9396; 0.6673 0.4958 0.1885; 0.8348 0.7537 0.2042; 0.6696 0.6643 0.4377; 0.8350 0.9178 0.4424; 0.6786 0.5058 0.6862; 0.8321 0.7519 0.6887; 0.6592 0.6588 0.9379; 0.8437 0.9223 0.9317"}}, "run_times": ["one phase's search with PET-MAD, and its r²SCAN+rVV10 relaxations in our DFT code, 2 runs (96 atoms): 131 to 194 s each on 8 vCPUs (AMD EPYC).", "one phase's r²SCAN+rVV10 relaxations in our DFT code as a clamped film, with starts and steps from PET-MAD (96 atoms): 143 s on 8 vCPUs (Intel Xeon).", "r²SCAN+rVV10 relaxations and responses to fields and strains, for 1 phase, in our DFT code (96 atoms): 1,719 s on 16 vCPUs (Intel Xeon).", "the phases relaxed again in r²SCAN, in our DFT code, with steps from PET-MAD (96 atoms): 110 s on 8 vCPUs (Intel Xeon).", "r²SCAN relaxations and responses to fields and strains, for 1 phase, in our DFT code (96 atoms): 629 s on 16 vCPUs (Intel Xeon).", "the phases relaxed again in PBEsol, in our DFT code, with steps from PET-MAD (96 atoms): 74 s on 8 vCPUs (Intel Xeon).", "PBEsol relaxations and responses to fields and strains, for 1 phase, in our DFT code (96 atoms): 1,217 s on 16 vCPUs (Intel Xeon).", "the phases relaxed again in LDA, in our DFT code, with steps from PET-MAD (96 atoms): 284 s on 8 vCPUs (Intel Xeon).", "LDA relaxations and responses to fields and strains, for 1 phase, in our DFT code (96 atoms): 785 s on 16 vCPUs (Intel Xeon).", "HSE06 single points in our DFT code, with a search for lower electronic states (96 atoms): 12 s on one H100."]}